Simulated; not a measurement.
{"formula": "SrAu2GeSe2S2", "space_group": "C2", "property": "point defect", "of": {"defect": "Se vacancy"}, "method": {"name": "r²SCAN+rVV10 supercell at one k-point, searched from several starting structures in PBEsol, corrected for its size, and set against HSE06's band edges", "program": "VASP 6.6.1, with our DFT code for the band edges and the permittivity, and pydefect 0.10.1 for the correction", "known_error": "Seven anion vacancies' levels were 0.6 eV from measured ones on average; formation energies were 0.5 eV off for Schottky and Frenkel pairs, nearly all in halides, and a like calculation of neutral oxygen vacancies was 0.8 eV off."}, "notes": ["Charges from +2 to −2 were calculated, in a supercell of 48 atoms whose images lie 10.4 Å apart. There, at one mean-value k-point, away from Γ, VASP relaxed eleven defect structures with PBEsol, and then, with r²SCAN+rVV10, the best at each charge that the defect held. A relaxation stops, often at its first step in the second functional, once it is predicted to gain under 4 meV more in the first or 8 meV in the second, and that gain is counted. One that runs out of steps may have up to 50 meV left. The size correction (after Kumagai and Oba) uses a static permittivity of 9 to 22 by axis."], "caution": "Some of these results are doubtful; see the notes after them.", "values": {"stable_charges": null, "transition_levels": null, "formation_energy_with_fermi_level_at_valence_band_top_eV": null, "formation_energy_with_fermi_level_in_mid_gap_eV": null}, "structure": {"cell": {"a": 10.358, "b": 7.616, "c": 6.485, "beta": 128.1}, "sites": [["Sr", "2a", 0, 0, 0], ["Au", "2b", 0, 0.3077, 0.5], ["Au", "2b", 0, 0.694, 0.5], ["Ge", "2a", 0, 0.5133, 0], ["Se", "4c", 0.1757, 0.3285, 0.9761], ["S", "4c", 0.1581, 0.6838, 0.3571]], "relaxed_in": "r²SCAN+rVV10", "starting_structure": "a calculated one from the Open Quantum Materials Database"}, "ground_state": {"method": "r²SCAN+rVV10", "program": "our DFT code", "energy_above_hull_meV_per_atom": 55, "magnetic_order": "none"}, "notes_on_the_results": {"notes": ["The band edges are HSE06's, by our DFT code, 1.4 eV apart. Aligned by the mean electrostatic potential, HSE06's valence-band top lies 0.23 eV below r²SCAN+rVV10's, and its conduction-band bottom 0.23 eV above r²SCAN+rVV10's, whose gap is 0.98 eV with the supercell's settings. These values leave out spin–orbit coupling, which narrows the ground state's gap by 0.05 eV. Unless it is said below, a deep level stays put while those edges move, so its depth changes by that edge's shift.", "The defect's levels aren't settled, since at a charge of −2 the whole cell rearranged. Started from the same rearrangement, the perfect supercell falls by 0.24 eV in PBEsol, so at the search's rough settings the crystal itself isn't stable.", "The study goes on without counting those runs of the defect, so none of the numbers below is settled. That leaves no calculated state at a charge of −2, though one there may be stable. It may lie far lower, so any formation energy below may be far too high, and any charge beyond those that were calculated is a guess. Started from the distortion around one of the defect's states, the perfect supercell falls by 0.24 eV in PBEsol, and each state's energy may hold a gain of that kind. As the Fermi level rises through the gap, the defect's charge goes from 0 to −1. (0/−1) lies 1.31 eV above the valence-band top and 0.13 eV below the conduction-band bottom.", "At a charge of 0, its nearest Ge (at first 2.38 Å away) moves about 0.4 Å inwards, and its nearest Au (at first 2.44 Å away) moves about 0.65 Å inwards. At a charge of −1, with one unpaired electron and 70% of the atoms' spin on one Au, two Ge, two S and one Se, its nearest Ge (at first 2.38 Å away) moves about 0.55 Å inwards, and its nearest Au (at first 2.44 Å away) moves about 0.65 Å inwards.", "Formation energy, not settled: 1.30 eV with the Fermi level in mid-gap (1.30 eV at the valence-band top and 1.17 eV at the conduction-band bottom), under the conditions of growth that favour the defect most, with a chemical potential, counted from the element at 0 K, of −0.18 eV for Se, in equilibrium with elemental Au and solid AuSe from the Materials Project. These energies put the crystal 55 meV per atom above its competing phases of other formulas, so it is taken as level with them, which narrows the chemical potentials' range or fixes them.", "At a charge of −2 at least one starting structure didn't settle, or rearranged the whole cell, and is left out.", "These further numbers aren't settled. A state at a charge of −2 isn't counted, since the whole cell rearranged. If it is counted, then by r²SCAN+rVV10's own states, at 0, −1 and −2, (0/−2) lies 0.21 eV below the conduction-band bottom. A rearranged cell's energy may include the 0.24 eV that the perfect supercell gains too.", "The remaining notes are on the crystal's structure and ground state.", "At its size, the gap in r²SCAN+rVV10 is typically 20 to 40% too narrow, by our tests, and can be under half the real one."]}, "run_times": {"this_property": ["Our DFT code, r²SCAN single point, 2 runs (8 atoms): 11 s (45 k-points) and 25 s (192 k-points) on 4 vCPUs (AMD EPYC).", "Our DFT code, r²SCAN single point with band energies, 3 runs (8 atoms): from 7 s (45 k-points, bands at 10 k-points) to 21 s (45 k-points, bands at 78 k-points) on 4 vCPUs (AMD EPYC), summing to 43 s.", "Our DFT code, HSE06 single point with band energies (8 atoms, 100 k-points, bands at 2 k-points): 88 s on 16 vCPUs (AMD EPYC).", "Our DFT code, r²SCAN DFPT Γ-point phonons, permittivity and Born charges with their ground state (8 atoms, 108 k-points, further k-points of its own for the field's response): 52 s on 16 vCPUs (AMD EPYC).", "Our DFT code, r²SCAN DFPT Γ-point phonons with their ground state (8 atoms, 500 k-points): 1.7 min on 16 vCPUs (AMD EPYC).", "pydefect, finite-size charge corrections, 10 runs: 2 to 4 s each on 4 vCPUs (Intel Xeon), summing to 29 s.", "Its runs, timed or not, include those on the perfect crystal, and any on an element, but not those behind its hull of competing phases."]}}